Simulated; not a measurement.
{"formula": "Rb2KInF6", "space_group": "Fm-3m", "property": "refractive index and optical absorption", "method": {"name": "r²SCAN by independent particles, moved to HSE06's gap, without excitons, local fields, phonons or spin–orbit coupling", "program": "dft", "known_error": "In our tests on 54 crystals with direct gaps over 1.2 eV, it missed the refractive index measured below the gap by 3% on average, while Abbe numbers were about a quarter too high, and absorption near the edge was often only half the measured."}, "notes": ["The onsets rest on HSE06's gap, which is too narrow in such halides, and leave out excitons, which lower a real edge and so take back part of that error. In our tests on five, that gap lay from 1.5 eV under the measured edge of absorption to 0.3 above it.", "The remaining notes are on the crystal's structure and ground state.", "A real form can lie above another if it is made at high pressure or temperature. DFT can also misrank two forms, as r²SCAN puts rutile above anatase, and hcp Co above bcc.", "The gap of a halide in r²SCAN is typically 25 to 35% too narrow, by our tests."], "values": {"refractive_index_at_long_wavelengths": 1.42, "electronic_permittivity": 2.02, "refractive_index_at_589_nm": 1.43, "abbe_number": 93, "onset_of_direct_absorption_at_1_per_μm_eV": 8.06, "onset_above_band_gap_eV": 0.54, "onset_of_direct_absorption_at_10_per_μm_eV": 8.48, "direct_absorption_at_589_nm_per_μm": 0, "efficiency_of_an_ideal_solar_cell_0.5_μm_thick_by_direct_absorption_percent": 0.0}, "structure": {"cell": {"a": 9.121}, "sites": [["Rb", "8c", 0.25, 0.25, 0.25], ["K", "4a", 0, 0, 0], ["In", "4b", 0.5, 0.5, 0.5], ["F", "24e", 0.2729, 0, 0]], "relaxed_in": "r²SCAN", "starting_structure": "a measured one from the Crystallography Open Database"}, "ground_state": {"method": "r²SCAN", "program": "dft", "energy_above_hull_meV_per_atom": 15, "magnetic_order": "none"}, "notes_on_the_results": {"notes": ["Every transition is moved up by 1.34 eV, which makes the least direct gap 7.79 eV, as in HSE06. The band gap in HSE06 is 7.52 eV, and without phonons nothing is absorbed between the two.", "The transition across r²SCAN's least direct gap, at Γ, is forbidden or nearly so: its Kane energy 2|p|²/m is under 0.01 eV. The first transition at that point whose mean Kane energy is 1 eV or more lies 0.31 eV higher.", "Up to 15 eV, the mean ε₂, smoothed by 0.1 eV, has peaks of 1.6 at 9.7 eV, 1.6 at 10.9 eV, 1.8 at 12.4 eV and 0.85 at 14.3 eV.", "The remaining notes are on the crystal's structure and ground state.", "The crystal lies 15 meV per atom above another structure of this formula, a measured one (COD 1529484) in space group P2_1/c."]}, "run_times": {"this_property": ["HSE06 single point with band energies (10 atoms, 3×3×3 k-mesh, bands at 3 k-points): 9 s on 16 vCPUs (Intel Xeon).", "r²SCAN single point with independent-particle optics (10 atoms, 5×5×5 k-mesh, 82 bands, k·p interpolation between the k-points): 21 s on 4 vCPUs (AMD EPYC).", "r²SCAN single point with independent-particle optics (10 atoms, 5×5×5 k-mesh, 1 k-point for the optics, 25 empty bands): 7 s on 4 vCPUs (AMD EPYC).", "Together these used 4.3 vCPU-minutes."]}}